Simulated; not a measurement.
{"series": "on bare W(110): MCl₅ dissociates at its bond to Cl", "what_changes": "the central atom M", "about": "These values are gathered from the members' own records, and the series may have further members that aren't given here. A pair of members is compared in the methods that have both. The methods disagree on it if two put it in opposite orders, each by more than any stated margin, and it's otherwise too close to tell if one is within that margin. Signs are counted likewise. A percentage is null where the mean size is within the margin. Agreement between methods doesn't show that they're right.", "quantities": [{"quantity": "the largest rise on the whole way from the reactants to the products, any desorption included, in eV", "methods_and_checks": ["Plane-wave PAW DFT on slabs in the DFT code, with no zero-point terms. A learned potential proposed the structures, r²SCAN+rVV10 converged them, and any other method is a single point on those. This sort of step missed our check against measurements. Against 10 barriers from the gas to the dissociation of H₂, CH₄ and NH₃ on elemental metals, derived from experiments, r²SCAN+rVV10 was off by 0.34 eV on average (55% of their mean size), and too low in 9. Of 24 differences over 0.3 eV between those cases, r²SCAN+rVV10 had the right sign in 24, and was off by 0.26 eV (35%) on average. Most of the references are for a rigid face, where ours relaxes. That of H₂ on Ru is on the way in from the gas, where ours is a later saddle. No precursor was checked. RPBE has no dispersion term, so can put a state that dispersion binds, as it does a large adsorbed molecule, far too high. The methods' agreement is therefore also counted without it."], "members": [{"member": "Mo", "note": "No saddle was found.", "r²SCAN+rVV10": 0.0}, {"member": "Ta", "note": "No saddle was found.", "r²SCAN+rVV10": 0.0}, {"member": "W", "note": "No saddle was found.", "r²SCAN+rVV10": 0.0}]}, {"quantity": "the adsorption energy, in eV", "methods_and_checks": ["Plane-wave PAW DFT on slabs in the DFT code, with no zero-point terms. A learned potential proposed the structures, r²SCAN+rVV10 converged them, and any other method is a single point on those. This sort of step missed our check against measurements. Against 10 barriers from the gas to the dissociation of H₂, CH₄ and NH₃ on elemental metals, derived from experiments, r²SCAN+rVV10 was off by 0.34 eV on average (55% of their mean size), and too low in 9. Of 24 differences over 0.3 eV between those cases, r²SCAN+rVV10 had the right sign in 24, and was off by 0.26 eV (35%) on average. Most of the references are for a rigid face, where ours relaxes. That of H₂ on Ru is on the way in from the gas, where ours is a later saddle. No precursor was checked. RPBE has no dispersion term, so can put a state that dispersion binds, as it does a large adsorbed molecule, far too high. The methods' agreement is therefore also counted without it."], "members": [{"member": "Mo", "r²SCAN+rVV10": -6.79, "rev-vdW-DF2": -6.19, "RPBE": -4.14}, {"member": "W", "r²SCAN+rVV10": -6.13, "rev-vdW-DF2": -5.65, "RPBE": -3.54}], "agreement": {"margin": 0.03, "all methods but RPBE": {"on_each_member's_sign": {"agree": 2, "disagree": 0}, "on_each_pair's_order": {"agree": 1, "disagree": 0}}, "all methods": {"on_each_member's_sign": {"agree": 2, "disagree": 0}, "on_each_pair's_order": {"agree": 1, "disagree": 0}}, "rev-vdW-DF2 against r²SCAN+rVV10": {"on_each_member's_sign": {"agree": 2, "disagree": 0}, "on_each_pair's_order": {"agree": 1, "disagree": 0}, "mean_difference": 0.54, "mean_absolute_difference_as_percent_of_the_mean_size": 8.4, "mean_absolute_difference_in_changes_between_members_as_percent_of_their_mean_size": 18.2}, "RPBE against r²SCAN+rVV10": {"on_each_member's_sign": {"agree": 2, "disagree": 0}, "on_each_pair's_order": {"agree": 1, "disagree": 0}, "mean_difference": 2.62, "mean_absolute_difference_as_percent_of_the_mean_size": 40.6, "mean_absolute_difference_in_changes_between_members_as_percent_of_their_mean_size": 9.1}}}, {"quantity": "the reaction energy, in eV", "methods_and_checks": ["Plane-wave PAW DFT on slabs in the DFT code, with no zero-point terms. A learned potential proposed the structures, r²SCAN+rVV10 converged them, and any other method is a single point on those. This sort of step missed our check against measurements. Against 10 barriers from the gas to the dissociation of H₂, CH₄ and NH₃ on elemental metals, derived from experiments, r²SCAN+rVV10 was off by 0.34 eV on average (55% of their mean size), and too low in 9. Of 24 differences over 0.3 eV between those cases, r²SCAN+rVV10 had the right sign in 24, and was off by 0.26 eV (35%) on average. Most of the references are for a rigid face, where ours relaxes. That of H₂ on Ru is on the way in from the gas, where ours is a later saddle. No precursor was checked. RPBE has no dispersion term, so can put a state that dispersion binds, as it does a large adsorbed molecule, far too high. The methods' agreement is therefore also counted without it."], "members": [{"member": "Mo", "r²SCAN+rVV10": -7.8, "rev-vdW-DF2": -7.11, "RPBE": -4.77}, {"member": "Ta", "r²SCAN+rVV10": -5.52, "rev-vdW-DF2": -4.97, "RPBE": -2.98}, {"member": "W", "r²SCAN+rVV10": -7.04, "rev-vdW-DF2": -6.5, "RPBE": -4.14}], "agreement": {"margin": 0.03, "all methods but RPBE": {"on_each_member's_sign": {"agree": 3, "disagree": 0}, "on_each_pair's_order": {"agree": 3, "disagree": 0}}, "all methods": {"on_each_member's_sign": {"agree": 3, "disagree": 0}, "on_each_pair's_order": {"agree": 3, "disagree": 0}}, "rev-vdW-DF2 against r²SCAN+rVV10": {"on_each_member's_sign": {"agree": 3, "disagree": 0}, "on_each_pair's_order": {"agree": 3, "disagree": 0}, "mean_difference": 0.593, "mean_absolute_difference_as_percent_of_the_mean_size": 8.7, "mean_absolute_difference_in_changes_between_members_as_percent_of_their_mean_size": 6.6}, "RPBE against r²SCAN+rVV10": {"on_each_member's_sign": {"agree": 3, "disagree": 0}, "on_each_pair's_order": {"agree": 3, "disagree": 0}, "mean_difference": 2.82, "mean_absolute_difference_as_percent_of_the_mean_size": 41.6, "mean_absolute_difference_in_changes_between_members_as_percent_of_their_mean_size": 21.5}}}]}